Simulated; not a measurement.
{"material": "amorphous SiO₂/largely crystalline HfO₂ with an oxide layer of 75% Sn and 25% Lu", "family": "dipole layers between amorphous silica and largely crystalline hafnia", "design": {"dopant": "Lu", "codopant": "Sn", "share": 75}, "added_cations_1e14_per_cm2": {"Lu": 1.81, "Sn": 5.44}, "method": "Learned potentials made this structure. NEP89 quenched the two films, and PET-MAD relaxed them, and then, with every mass set to 25 u, melted the middle of the stack at 5000 K, held it at 3200 K for 4.5 ps, cooled it to 1400 K in 9 ps and then to 100 K, and relaxed it. r²SCAN at 500 eV (PAW, Γ point, dipole correction) then relaxed it for up to 12 steps, towards 0.12 eV/Å. Atoms tagged 0 stayed where the potentials put them, and those tagged 2 moved as one body. The undoped stacks' and crystalline oxides' values were calculated beforehand in the DFT code, with the same PAW files. A threshold shift is the vacuum step of a blank, which is the same stack with a layer of HfO₂, less this stack's.", "check_against_measurements": "This method missed its check: for six elements, differences between mean shifts were 0.32 V off, where 0.25 was allowed and predicting no change gives 0.44. That supports a large change's direction, and not its size. The other quantities are unchecked. No measured shift was compared for Lu. No measured shift was compared for Sn.", "limits": "There is no silicon channel, gate metal or fixed charge, and the layer was put at the interface by hand. The potentials have no explicit long-range electrostatics. PET-MAD's energies favour large dipoles more than r²SCAN's do, so it probably exaggerates differences between layers. The slab's free faces can set its gap. The melt's height is fixed by an assumed volume for each oxide, which the added thickness mostly repeats.", "note": "This is one small glass. Its step scatters from glass to glass by 0.6 to 1.2 V, depending on the layer, so only the mean of many is a prediction. A state's shares are as the DFT code divides it among the atoms, and another division would give other shares.", "zero_of_the_shifts": "The blank only adds HfO₂ to HfO₂, which should shift nothing, yet its vacuum step lies 0.26 ± 0.05 V from that of the stack with no layer, for an unknown cause. So the zero of these shifts is unsure by about that much, and those from the blank were mostly more negative than the measured ones. This layer's mean shift is negative from the blank and positive from the stack with no layer, so the calculation doesn't show which way it moves a threshold.", "threshold_shift_of_all_cells_V": {"mean": -0.09, "standard_error": 0.071, "cells": 122, "mean_from_the_stack_with_no_layer": 0.162}, "r2SCAN": {"vacuum_step_hafnia_less_silica_eV": -0.204, "slab_gap_eV": 1.68, "highest_filled_state_shares": {"Si": 0.0, "O": 0.95, "Hf": 0.05, "Lu": 0.0, "Sn": 0.0}, "lowest_empty_state_shares": {"Si": 0.03, "O": 0.57, "Hf": 0.05, "Lu": 0.01, "Sn": 0.34}, "threshold_shift_V": -0.957, "largest_force_left_eV_per_angstrom": 0.104, "dopants": {"Lu": {"effective_coordination_number": 5.24, "oxygen_bond_angstrom": 2.203, "share_of_its_oxygens_on_Si": 0.18, "share_of_its_oxygens_on_Hf": 0.91}, "Sn": {"effective_coordination_number": 5.21, "oxygen_bond_angstrom": 2.046, "share_of_its_oxygens_on_Si": 0.33, "share_of_its_oxygens_on_Hf": 0.58}}, "Si_O_Si_bridges": 41, "oxygens_on_one_Si": 14, "O_O_bonds": 0}, "structure_from_the_learned_potentials": {"cell_angstrom": [10.5, 10.5, 30.0], "elements": "Si Si O O Si O Si O Si Si O O O O O O Si O O Si O O Si O O O O O Si O O O O Si O O Si Si O O Si O Si Si O O Si Si O O O O O O Si O O O O O O O Si O O Si O Si Si O O Si O O O O O O Hf O Hf O O O Hf O O O O O O O Hf O O Hf O O O Hf O Hf Hf Hf Hf O Hf O Hf Hf O Hf O O O O O Hf O O Hf Hf O O Hf Hf O O O O O O O O O Hf Hf O O O Hf O Hf Hf O O O O O Lu Sn O Sn O Sn O O O Sn Sn O Sn O O O Lu O", "tags": "01010000111000011101111001001111111001100001110001010110001110011110111022211112211121111122122211112122122121122121211221212111121112221121111211111111111111111111111", "positions_angstrom": [[4.026, 0.804, 6.374], [8.135, 1.865, 12.298], [7.85, 9.579, 5.528], [7.847, 6.237, 10.538], [6.425, 9.243, 6.286], [7.815, 1.216, 8.742], [9.622, 6.257, 6.203], [5.628, 2.714, 9.022], [5.071, 8.992, 10.323], [2.743, 2.694, 10.903], [0.173, 5.399, 12.174], [0.784, 2.546, 5.683], [5.471, 4.987, 5.734], [0.204, 5.222, 5.503], [9.85, 6.064, 7.822], [6.102, 7.873, 9.778], [6.42, 1.449, 9.702], [1.829, 9.91, 9.706], [6.724, 6.075, 7.795], [6.62, 6.391, 9.427], [10.249, 4.336, 9.825], [3.572, 3.9, 10.305], [10.421, 3.989, 11.383], [9.876, 7.841, 5.856], [8.093, 5.905, 5.694], [3.705, 8.132, 9.888], [2.8, 4.302, 5.622], [1.184, 4.244, 7.696], [7.637, 6.639, 12.139], [5.459, 0.079, 9.857], [1.56, 6.331, 9.455], [2.206, 1.882, 9.645], [7.593, 2.156, 13.771], [4.773, 4.061, 9.275], [5.615, 5.242, 9.92], [3.598, 0.368, 7.908], [8.024, 10.09, 8.652], [2.563, 7.133, 10.538], [6.09, 6.598, 12.602], [4.524, 2.376, 6.218], [1.084, 0.961, 5.986], [5.212, 10.276, 5.902], [9.383, 9.387, 6.098], [8.734, 9.448, 11.535], [9.321, 2.924, 11.87], [4.064, 0.225, 13.917], [1.238, 4.073, 6.084], [2.177, 0.593, 8.696], [4.113, 4.438, 7.875], [5.056, 9.216, 11.931], [6.049, 7.687, 5.887], [3.176, 6.083, 11.62], [2.629, 0.649, 5.506], [7.94, 9.554, 10.148], [6.633, 3.03, 18.246], [6.734, 9.429, 7.888], [9.28, 9.691, 7.703], [1.032, 0.646, 7.574], [6.934, 1.925, 11.18], [1.46, 3.362, 11.666], [1.8, 8.131, 11.575], [10.432, 10.447, 5.405], [4.257, 4.004, 6.318], [8.659, 0.325, 12.358], [8.348, 5.655, 13.217], [1.254, 9.582, 11.174], [7.728, 2.478, 17.146], [0.467, 5.274, 8.716], [4.944, 9.372, 13.54], [8.261, 8.151, 12.363], [10.209, 9.306, 10.994], [6.55, 6.152, 6.201], [5.46, 9.805, 23.783], [7.926, 8.386, 22.44], [2.911, 9.928, 23.896], [0.489, 1.747, 17.565], [9.976, 10.276, 18.744], [0.238, 1.207, 21.903], [1.865, 4.938, 18.82], [10.434, 9.956, 23.939], [9.762, 1.382, 23.586], [1.325, 8.93, 17.556], [0.179, 8.242, 21.83], [3.626, 0.485, 17.579], [9.529, 4.719, 23.454], [3.703, 2.004, 11.999], [9.358, 2.529, 20.226], [10.216, 4.881, 18.872], [1.674, 3.113, 20.028], [0.07, 4.845, 21.749], [3.022, 6.586, 23.824], [7.95, 4.534, 22.27], [5.281, 10.232, 18.314], [0.526, 3.045, 23.733], [8.395, 6.411, 23.914], [6.682, 9.99, 22.213], [5.603, 1.815, 18.606], [9.48, 7.752, 18.676], [5.286, 5.25, 21.792], [0.796, 3.098, 15.957], [5.49, 1.329, 21.978], [0.698, 8.59, 19.353], [4.165, 8.268, 23.335], [1.855, 3.041, 22.207], [7.293, 1.327, 15.624], [2.678, 8.295, 21.92], [1.567, 9.991, 22.29], [5.607, 4.065, 17.437], [4.217, 1.082, 23.587], [0.348, 1.459, 19.649], [0.944, 4.088, 14.2], [9.587, 8.061, 23.491], [0.335, 6.471, 23.795], [5.279, 8.168, 21.638], [2.756, 4.833, 21.98], [6.486, 8.368, 17.557], [5.743, 1.772, 24.595], [4.029, 7.263, 20.145], [5.826, 6.767, 19.428], [8.613, 2.991, 24.295], [6.891, 6.36, 22.397], [8.858, 4.452, 20.285], [8.001, 0.901, 22.865], [3.726, 5.706, 18.761], [4.285, 4.969, 23.489], [4.994, 6.33, 14.245], [1.785, 6.782, 20.079], [2.267, 3.723, 17.209], [8.126, 6.453, 20.685], [3.441, 3.046, 23.658], [1.482, 10.191, 20.258], [7.672, 6.087, 17.87], [3.943, 4.522, 13.749], [5.514, 6.798, 23.771], [2.695, 1.177, 22.066], [1.648, 6.495, 22.226], [5.581, 6.075, 17.515], [3.993, 8.744, 18.992], [5.973, 4.324, 24.275], [7.178, 3.822, 19.5], [0.069, 10.392, 16.738], [0.268, 1.318, 15.085], [7.536, 7.851, 19.35], [6.802, 2.839, 23.356], [4.049, 6.376, 16.135], [8.675, 10.144, 15.933], [6.486, 6.655, 15.487], [6.781, 9.65, 20.039], [5.462, 2.408, 15.328], [2.257, 7.608, 16.039], [1.922, 0.449, 14.14], [1.536, 0.266, 12.23], [7.427, 8.488, 15.76], [6.138, 0.091, 16.55], [9.972, 5.769, 14.296], [1.362, 9.467, 15.228], [4.074, 8.111, 14.134], [1.153, 6.274, 17.319], [9.594, 6.126, 17.376], [4.304, 2.455, 13.797], [9.245, 7.303, 15.646], [2.1, 5.208, 13.01], [1.343, 6.637, 14.287], [2.692, 2.157, 15.01], [9.776, 4.587, 15.989], [4.01, 2.405, 17.067], [6.43, 9.411, 14.218]]}, "structure_after_r2SCAN": {"cell_angstrom": [10.5, 10.5, 30.0], "elements": "Si Si O O Si O Si O Si Si O O O O O O Si O O Si O O Si O O O O O Si O O O O Si O O Si Si O O Si O Si Si O O Si Si O O O O O O Si O O O O O O O Si O O Si O Si Si O O Si O O O O O O Hf O Hf O O O Hf O O O O O O O Hf O O Hf O O O Hf O Hf Hf Hf Hf O Hf O Hf Hf O Hf O O O O O Hf O O Hf Hf O O Hf Hf O O O O O O O O O Hf Hf O O O Hf O Hf Hf O O O O O Lu Sn O Sn O Sn O O O Sn Sn O Sn O O O Lu O", "tags": "01010000111000011101111001001111111001100001110001010110001110011110111022211112211121111122122211112122122121122121211221212111121112221121111211111111111111111111111", "positions_angstrom": [[4.026, 0.804, 6.374], [8.124, 1.772, 12.284], [7.85, 9.579, 5.528], [7.829, 6.23, 10.496], [6.425, 9.243, 6.286], [7.815, 1.216, 8.742], [9.622, 6.257, 6.203], [5.628, 2.714, 9.022], [5.024, 8.975, 10.271], [2.695, 2.685, 10.846], [0.077, 5.344, 12.118], [0.784, 2.546, 5.683], [5.471, 4.987, 5.734], [0.204, 5.222, 5.503], [9.85, 6.064, 7.822], [6.075, 7.87, 9.74], [6.403, 1.428, 9.693], [1.862, 9.928, 9.73], [6.724, 6.075, 7.795], [6.597, 6.389, 9.411], [10.215, 4.297, 9.772], [3.564, 3.892, 10.311], [10.355, 3.934, 11.328], [9.876, 7.841, 5.856], [8.093, 5.905, 5.694], [3.678, 8.064, 9.853], [2.8, 4.302, 5.622], [1.184, 4.244, 7.696], [7.575, 6.595, 12.097], [5.431, 0.062, 9.812], [1.543, 6.301, 9.486], [2.15, 1.933, 9.56], [7.584, 2.031, 13.759], [4.764, 4.053, 9.278], [5.59, 5.246, 9.915], [3.598, 0.368, 7.908], [8.024, 10.09, 8.652], [2.552, 7.097, 10.567], [6.019, 6.581, 12.52], [4.524, 2.376, 6.218], [1.084, 0.961, 5.986], [5.212, 10.276, 5.902], [9.383, 9.387, 6.098], [8.741, 9.365, 11.496], [9.281, 2.85, 11.818], [3.88, 0.104, 13.842], [1.238, 4.073, 6.084], [2.177, 0.593, 8.696], [4.113, 4.438, 7.875], [4.964, 9.205, 11.864], [6.049, 7.687, 5.887], [3.108, 6.046, 11.686], [2.629, 0.649, 5.506], [7.915, 9.53, 10.134], [6.344, 2.829, 18.176], [6.734, 9.429, 7.888], [9.28, 9.691, 7.703], [1.032, 0.646, 7.574], [6.905, 1.847, 11.187], [1.413, 3.339, 11.618], [1.823, 8.132, 11.589], [10.432, 10.447, 5.405], [4.257, 4.004, 6.318], [8.709, 0.253, 12.303], [8.232, 5.542, 13.136], [1.207, 9.541, 11.15], [7.474, 2.288, 17.107], [0.467, 5.274, 8.716], [4.809, 9.284, 13.469], [8.246, 8.085, 12.344], [10.191, 9.159, 10.889], [6.55, 6.152, 6.201], [5.118, 9.65, 23.664], [7.584, 8.23, 22.321], [2.568, 9.773, 23.777], [0.201, 1.582, 17.479], [9.66, 10.096, 18.644], [-0.106, 1.055, 21.779], [1.583, 4.745, 18.744], [10.091, 9.801, 23.82], [9.42, 1.227, 23.467], [1.036, 8.723, 17.514], [-0.169, 8.08, 21.687], [3.377, 0.269, 17.338], [9.187, 4.564, 23.334], [3.623, 1.888, 11.888], [9.017, 2.381, 20.117], [9.935, 4.695, 18.78], [1.344, 2.935, 19.922], [-0.273, 4.69, 21.628], [2.679, 6.431, 23.705], [7.608, 4.378, 22.15], [5.004, 10.032, 18.166], [0.183, 2.89, 23.614], [8.052, 6.256, 23.795], [6.339, 9.835, 22.094], [5.313, 1.603, 18.498], [9.184, 7.566, 18.56], [4.923, 5.127, 21.652], [0.562, 2.932, 15.885], [5.147, 1.174, 21.858], [0.368, 8.417, 19.304], [3.823, 8.113, 23.215], [1.513, 2.886, 22.088], [7.106, 1.156, 15.556], [2.336, 8.14, 21.801], [1.224, 9.836, 22.171], [5.342, 3.859, 17.33], [3.875, 0.927, 23.468], [0.002, 1.3, 19.559], [0.765, 3.981, 14.148], [9.245, 7.906, 23.372], [-0.008, 6.316, 23.676], [4.944, 8.016, 21.515], [2.413, 4.678, 21.86], [6.252, 8.179, 17.43], [5.4, 1.617, 24.476], [3.746, 7.071, 20.018], [5.55, 6.6, 19.297], [8.27, 2.836, 24.176], [6.549, 6.205, 22.277], [8.523, 4.301, 20.169], [7.658, 0.746, 22.746], [3.448, 5.514, 18.638], [3.942, 4.814, 23.369], [4.842, 6.221, 14.097], [1.487, 6.608, 19.948], [2.014, 3.515, 17.146], [7.812, 6.303, 20.582], [3.099, 2.891, 23.538], [1.164, 10.04, 20.146], [7.413, 5.841, 17.798], [3.808, 4.376, 13.662], [5.171, 6.643, 23.652], [2.353, 1.022, 21.946], [1.306, 6.34, 22.107], [5.338, 5.871, 17.405], [3.718, 8.508, 18.792], [5.631, 4.169, 24.156], [6.823, 3.632, 19.448], [-0.148, 10.214, 16.673], [0.098, 1.143, 15.009], [7.248, 7.692, 19.245], [6.46, 2.684, 23.236], [3.862, 6.209, 15.98], [8.486, 9.962, 15.843], [6.309, 6.508, 15.367], [6.458, 9.476, 19.91], [5.299, 2.216, 15.22], [2.068, 7.444, 16.048], [1.769, 0.288, 14.131], [1.365, 0.225, 12.224], [7.233, 8.332, 15.663], [5.942, -0.095, 16.452], [9.826, 5.633, 14.253], [1.2, 9.293, 15.185], [3.965, 8.007, 14.028], [0.891, 6.047, 17.201], [9.327, 5.931, 17.283], [4.135, 2.321, 13.709], [9.037, 7.14, 15.57], [1.963, 5.116, 13.002], [1.177, 6.534, 14.256], [2.503, 2.046, 14.899], [9.523, 4.399, 15.882], [3.765, 2.23, 16.945], [6.302, 9.333, 14.127]]}, "run_times": ["melt and quench of 2 cells with the learned potential PET-MAD, 64 runs (167 atoms): 2,305 to 6,877 s each on 4 vCPUs (AMD EPYC, Intel Xeon).", "r²SCAN relaxation, 128 runs (167 atoms): 154 to 1,148 s each on 16 vCPUs (AMD EPYC, Intel Xeon).", "HSE06 single point, 4 runs (167 atoms): 559 to 958 s each on 16 vCPUs (AMD EPYC, Intel Xeon)."]}